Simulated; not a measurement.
{"formula": "AgMgAsO4", "space_group": "I-4", "property": "point defect", "of": {"defect": "N on O's site"}, "method": {"name": "r²SCAN supercell at one k-point, searched from several starting structures in PBEsol, corrected for its size, and set against HSE06's band edges", "program": "VASP 6.6.1, with our DFT code for the band edges and the permittivity, and pydefect 0.10.1 for the correction", "known_error": "Twenty-four acceptors' levels were 0.26 eV from measured ones on average, and mostly too deep, and localised holes were up to 0.8 eV too deep; formation energies were 0.5 eV off for Schottky and Frenkel pairs, nearly all in halides, and a like calculation of neutral oxygen vacancies was 0.8 eV off."}, "notes": ["Charges from +1 to −1 were calculated, in a supercell of 56 atoms whose images lie 10.5 Å apart. There, at one mean-value k-point, away from Γ, VASP relaxed ten defect structures with PBEsol, and then, with r²SCAN, the best at each charge that the defect held. A relaxation stops, often at its first step in the second functional, once it is predicted to gain under 4 meV more in the first or 8 meV in the second, and that gain is counted. One that runs out of steps may have up to 50 meV left. The size correction (after Kumagai and Oba) uses a static permittivity of 5.5 to 7.8 by axis.", "The remaining notes are on the crystal's structure and ground state.", "r²SCAN puts Cu's and Ag's filled d levels too high, so such a compound's gap is typically 0.8 to 1.5 eV too narrow, and can close."], "caution": "Some of these results are doubtful; see the notes after them.", "values": {"host_band_gap_eV": 3.52, "stable_charges": [0, -1], "further_charges_may_be_stable": true, "transition_levels": [{"charges": "0/-1", "above_valence_band_eV": 2.33, "below_conduction_band_eV": 1.19, "kind": "hole localised at the defect"}], "formation_energy_with_fermi_level_at_valence_band_top_eV": {"0": 4.32, "-1": 6.65}, "formation_energy_with_fermi_level_in_mid_gap_eV": 4.32, "growth_for_these_energies": {"chemical_potentials_from_elements_at_0_K_eV": {"N": -1.03, "O": -0.94}, "in_equilibrium_with": ["the phases into which the crystal would decompose, in its place", "elemental Ag", "N₂ gas at 1000 K and 1 bar", "solid AgMg₄(AsO₄)₃ (structure by analogy)", "solid Ag₃AsO₄ (structure by analogy)", "solid MgAs₂O₆ (structure by analogy)"]}, "unpaired_electrons": {"0": 1, "-1": 0}, "capture_of_a_carrier": {"charge_before": 0, "captures": "electron", "zero_phonon_line_eV": 1.19, "relaxation_energy_eV": 0.81, "mean_phonon_energy_meV": 64, "huang_rhys_factor": 12.6, "classical_barrier_to_nonradiative_capture_eV": 0.04, "emission_peak_if_radiative_eV": null, "emission_width_at_300_K_eV": null}}, "structure": {"cell": {"a": 5.25, "c": 7.857}, "sites": [["Ag", "2a", 0, 0, 0], ["Mg", "2b", 0, 0, 0.5], ["As", "2c", 0, 0.5, 0.25], ["O", "8g", 0.1494, 0.2806, 0.3713]], "relaxed_in": "r²SCAN", "starting_structure": "a calculated one from the Alexandria database"}, "ground_state": {"method": "r²SCAN", "program": "our DFT code", "energy_above_hull_meV_per_atom": 55, "magnetic_order": "none"}, "notes_on_the_results": {"notes": ["Aligned by the mean electrostatic potential, HSE06's valence-band top lies 0.94 eV below r²SCAN's, and its conduction-band bottom 0.45 eV above r²SCAN's, whose gap is 2.12 eV with the supercell's settings. Unless it is said below, a deep level stays put while those edges move, so its depth changes by that edge's shift.", "At the level (0/−1) the hole is localised on and around one N (one with 1 Ag, 1 As and 1 Mg neighbours). Its energy is taken from the orbital that it empties, in the distorted cell with that orbital filled, since r²SCAN would spread it out, and moves with the valence-band top from r²SCAN to HSE06. It isn't known whether the defect can turn positive, since no starting structure put a second hole into the first one's distortion.", "At a charge of −1, it has 1 As at 1.71 Å, 1 Mg at 1.98 Å and 1 Ag at 2.15 Å, where O had 1 As at 1.69 Å and 1 Mg at 1.95 Å, and lies 0.3 Å off the site. At a charge of 0 the defect has the localised hole. 41% of its orbital is on one N, with 35% on one Ag nearby. The N's bond to As, of 1.71 Å, lengthens by 0.05 Å, its bond to Mg, of 1.98 Å, lengthens by 0.06 Å, and its bond to Ag, of 2.15 Å, shortens by 0.05 Å.", "By these energies the crystal can't form from O₂ at 1000 K and 1 bar (−1.10 eV for O), so, of the growths that its competing phases allow, the one that needs the least of that gas is taken, whether or not it is the best. These energies put the crystal 55 meV per atom above its competing phases of other formulas, so it is taken as level with them, which narrows the chemical potentials' range or fixes them.", "At a charge of 0 the defect can capture an electron from the conduction-band bottom, which frees 1.19 eV. The atoms then move, by 3.0 amu^½ Å in mass-weighted distance, and give 0.81 eV to phonons, so the emission peaks at 0.38 eV. Of that relaxation, 0.37 eV is the correction for the cell's size, mostly for the ions' polarisation beyond it. The motion and its forces are only those within the cell. By the forces that set off that motion, the phonons' mean energy is 64 meV, and so the Huang–Rhys factor is 13. That makes the band 0.54 eV wide at half its height in the cold, and 0.58 eV at 300 K. The two states' parabolas cross 0.04 eV up, which is the classical barrier to capture without light. Any error in HSE06's gap passes into these energies. Stiff modes rule the phonons' mean energy, so the Huang–Rhys factor is a lower bound. By these energies so much of what the capture frees goes to phonons that it would hardly give light, so its peak and width are only for information. In our tests in GaN, this method's emission peaks were 0.15 to 0.9 eV too low.", "At a charge of +1 at least one starting structure didn't settle, or rearranged the whole cell, and is left out. At a charge of +1, r²SCAN's own state would be stable. It is left out, since this method can't put a further hole's energy on the same footing as the trapped first one's, so the defect may well turn positive.", "These further numbers aren't settled. A state at a charge of +1 isn't counted, since this method can't put a further, loosely held hole on the same footing as the trapped first one. If it is counted, then by r²SCAN's own states, at +1, 0 and −1, without the trapped one, (+1/0) lies 0.60 eV above the valence-band top.", "By this method a hole also traps itself in the perfect crystal, by 0.86 eV, so no more than the rest of its depth binds it to the defect.", "No growth is in equilibrium with so unstable a crystal. Its own atoms' chemical potentials are on average 0.06 eV higher than those that are used, and one element's may be many times that, which would shift the formation energies, but not the levels.", "Only the nearest neighbours are listed, so longer bonds may be left out. HSE06 often makes so wide a gap too narrow, by a few tenths of an eV or, in the widest, by over 2 eV, so levels may lie further from one edge or both than is given, and one just inside the true gap may be missed. The edges' error also passes into the formation energies of charged states, and of those with a shallow or localised carrier."]}, "run_times": {"this_property": ["Our DFT code, r²SCAN single point (7 atoms, 72 k-points): 6 s on 4 vCPUs (AMD EPYC).", "Our DFT code, HSE06 single point with band energies (7 atoms, 5×5×5 k-mesh, bands at 1 k-point): 24 s on 16 vCPUs (AMD EPYC).", "Our DFT code, r²SCAN single point with band energies (7 atoms, 6×6×6 k-mesh, bands at 4 k-points): 8 s on 4 vCPUs (AMD EPYC).", "Our DFT code, r²SCAN DFPT Γ-point phonons, permittivity and Born charges with their ground state (7 atoms, 5×5×5 k-mesh, further k-points of its own for the field's response): 15 s on 16 vCPUs (AMD EPYC).", "pydefect, finite-size charge corrections, 15 runs: 2 to 3 s each on 4 vCPUs (AMD EPYC), summing to 31 s.", "Its runs, timed or not, include those on the perfect crystal, and any on an element, but not those behind its hull of competing phases."]}}